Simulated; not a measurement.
{"material": "amorphous SiO₂/largely crystalline HfO₂ with an oxide layer of 75% Rb and 25% Ga", "family": "dipole layers between amorphous silica and largely crystalline hafnia", "design": {"dopant": "Ga", "codopant": "Rb", "share": 75}, "added_cations_1e14_per_cm2": {"Ga": 1.81, "Rb": 5.44}, "method": "Learned potentials made this structure. NEP89 quenched the two films, and PET-MAD relaxed them, and then, with every mass set to 25 u, melted the middle of the stack at 5000 K, held it at 3200 K for 4.5 ps, cooled it to 1400 K in 9 ps and then to 100 K, and relaxed it. r²SCAN at 500 eV (PAW, Γ point, dipole correction) then relaxed it for up to 12 steps, towards 0.12 eV/Å. Atoms tagged 0 stayed where the potentials put them, and those tagged 2 moved as one body. The undoped stacks' and crystalline oxides' values were calculated beforehand in the DFT code, with the same PAW files. A threshold shift is the vacuum step of a blank, which is the same stack with a layer of HfO₂, less this stack's.", "check_against_measurements": "This method missed its check: for six elements, differences between mean shifts were 0.32 V off, where 0.25 was allowed and predicting no change gives 0.44. That supports a large change's direction, and not its size. The other quantities are unchecked. No measured shift was compared for Ga. No measured shift was compared for Rb.", "limits": "There is no silicon channel, gate metal or fixed charge, and the layer was put at the interface by hand. The potentials have no explicit long-range electrostatics. PET-MAD's energies favour large dipoles more than r²SCAN's do, so it probably exaggerates differences between layers. The slab's free faces can set its gap. The melt's height is fixed by an assumed volume for each oxide, which the added thickness mostly repeats.", "note": "This is one small glass. Its step scatters from glass to glass by 0.6 to 1.2 V, depending on the layer, so only the mean of many is a prediction. A state's shares are as the DFT code divides it among the atoms, and another division would give other shares.", "zero_of_the_shifts": "The blank only adds HfO₂ to HfO₂, which should shift nothing, yet its vacuum step lies 0.26 ± 0.05 V from that of the stack with no layer, for an unknown cause. So the zero of these shifts is unsure by about that much, and those from the blank were mostly more negative than the measured ones.", "threshold_shift_of_all_cells_V": {"mean": -1.394, "standard_error": 0.114, "cells": 125, "mean_from_the_stack_with_no_layer": -1.127}, "r2SCAN": {"vacuum_step_hafnia_less_silica_eV": 0.029, "slab_gap_eV": 3.583, "highest_filled_state_shares": {"O": 0.94, "Si": 0.0, "Hf": 0.03, "Rb": 0.01, "Ga": 0.02}, "lowest_empty_state_shares": {"O": 0.68, "Si": 0.23, "Hf": 0.0, "Rb": 0.07, "Ga": 0.01}, "threshold_shift_V": -1.725, "largest_force_left_eV_per_angstrom": 0.109, "dopants": {"Ga": {"effective_coordination_number": 3.94, "oxygen_bond_angstrom": 1.856, "share_of_its_oxygens_on_Si": 0.38, "share_of_its_oxygens_on_Hf": 0.62}, "Rb": {"effective_coordination_number": 5.44, "oxygen_bond_angstrom": 2.942, "share_of_its_oxygens_on_Si": 0.59, "share_of_its_oxygens_on_Hf": 0.45}}, "Si_O_Si_bridges": 45, "oxygens_on_one_Si": 6, "O_O_bonds": 0}, "structure_from_the_learned_potentials": {"cell_angstrom": [10.5, 10.5, 29.0], "elements": "O O O O O Si Si O O O O O O O Si O O Si O O O Si Si Si Si O O Si O O O Si O Si O O O O O O O Si O O O Si O Si O O Si Si O O Si O Si O O Si Si O O O Si O Si O O Si O Si O O O O Hf Hf O Hf Hf O O O O O O O O Hf O O Hf Hf O Hf O Hf Hf O O O Hf O Hf Hf O Hf O Hf O O O O Hf O Hf Hf O Hf O Hf O Hf O O O O O O O O O O O O O O O Hf Hf Hf O O O Rb O Ga Rb O Rb Ga O O Rb Rb Rb O", "tags": "00010000110000011110000101110100111110010010011010111110110100111001111021121221221111122221212221111121122211212212122211121112221211222121211211111111111111", "positions_angstrom": [[8.595, 2.858, 5.082], [7.49, 2.323, 7.392], [4.572, 2.184, 7.676], [3.779, 6.295, 12.277], [8.938, 7.068, 8.333], [7.246, 3.088, 5.983], [4.482, 1.883, 6.087], [7.182, 4.684, 6.266], [7.403, 3.364, 11.775], [5.084, 0.024, 9.21], [0.291, 10.341, 7.746], [3.583, 8.041, 5.63], [9.866, 8.601, 6.04], [5.073, 6.066, 6.194], [10.054, 2.414, 5.684], [1.194, 5.627, 12.13], [0.519, 7.657, 10.054], [4.862, 1.662, 9.168], [3.653, 2.057, 10.175], [5.875, 2.416, 5.403], [7.478, 7.368, 6.232], [3.532, 6.531, 6.234], [8.811, 2.454, 8.314], [4.073, 7.516, 13.326], [6.568, 6.095, 6.769], [8.377, 3.678, 9.35], [2.91, 9.6, 10.299], [3.638, 2.254, 11.797], [2.935, 6.519, 7.755], [3.034, 5.149, 10.081], [10.207, 0.818, 5.346], [3.209, 9.513, 6.218], [2.909, 3.638, 12.18], [0.042, 8.682, 11.19], [1.186, 9.279, 12.165], [2.775, 0.924, 12.318], [8.991, 1.166, 9.212], [2.65, 5.409, 5.42], [6.499, 6.269, 8.39], [6.144, 2.446, 9.728], [4.184, 0.282, 5.842], [2.167, 3.931, 5.961], [0.678, 5.486, 8.898], [8.343, 9.506, 7.859], [10.048, 2.59, 7.294], [6.011, 6.669, 9.857], [5.099, 2.163, 12.464], [9.527, 10.202, 8.756], [6.039, 5.092, 10.406], [0.786, 3.398, 5.258], [2.651, 5.237, 11.729], [2.703, 9.846, 11.876], [9.83, 9.796, 10.277], [4.841, 7.844, 9.596], [10.065, 6.494, 9.42], [2.064, 4.099, 7.596], [4.037, 9.242, 9.199], [3.87, 9.021, 12.62], [1.741, 9.798, 5.622], [6.975, 3.73, 10.271], [8.673, 8.107, 7.064], [3.147, 9.31, 7.82], [9.134, 5.926, 10.639], [5.615, 7.452, 13.761], [8.322, 6.826, 11.744], [3.262, 2.797, 5.557], [2.335, 5.307, 8.666], [7.031, 7.43, 10.894], [7.317, 1.807, 13.848], [6.477, 2.911, 13.116], [9.314, 8.112, 12.096], [0.245, 10.005, 6.156], [3.964, 2.705, 23.851], [5.208, 1.006, 18.188], [5.746, 2.948, 16.429], [1.522, 2.704, 23.912], [9.098, 1.031, 19.569], [2.672, 4.454, 23.486], [9.172, 7.953, 21.898], [1.167, 9.531, 18.425], [0.083, 6.203, 22.388], [9.213, 9.709, 23.848], [2.572, 3.1, 16.808], [2.758, 2.416, 19.604], [1.481, 6.24, 16.595], [2.054, 4.804, 19.139], [2.193, 9.176, 16.755], [9.212, 2.708, 23.85], [6.771, 2.706, 23.905], [2.671, 0.953, 23.485], [6.452, 0.956, 22.087], [4.76, 6.204, 20.246], [7.918, 4.455, 23.479], [3.818, 4.301, 19.877], [1.522, 9.702, 23.91], [0.085, 2.705, 22.382], [9.174, 0.962, 21.894], [1.28, 2.892, 18.351], [4.135, 0.878, 19.789], [5.18, 9.637, 20.312], [7.491, 4.546, 18.397], [2.798, 9.9, 19.497], [2.671, 7.952, 23.488], [0.433, 0.968, 18.2], [0.74, 6.187, 18.421], [5.333, 6.206, 22.378], [6.448, 4.456, 22.088], [7.918, 7.955, 23.48], [7.389, 7.229, 18.845], [6.462, 2.615, 18.332], [3.924, 0.956, 21.9], [7.162, 6.22, 15.97], [6.772, 6.206, 23.903], [3.965, 9.708, 23.857], [8.862, 8.17, 19.76], [3.923, 7.96, 21.901], [4.037, 8.067, 19.716], [7.921, 0.956, 23.477], [1.2, 0.955, 22.096], [0.087, 9.703, 22.381], [9.985, 6.159, 20.154], [8.98, 4.247, 19.748], [5.194, 2.714, 20.265], [5.334, 2.705, 22.379], [4.956, 4.427, 18.298], [8.134, 1.602, 17.836], [10.436, 2.77, 20.163], [1.198, 4.456, 22.1], [1.524, 6.203, 23.918], [3.967, 6.206, 23.854], [7.976, 9.899, 19.526], [6.772, 9.706, 23.906], [4.766, 7.735, 17.842], [10.446, 9.697, 20.233], [9.169, 4.461, 21.895], [3.92, 4.46, 21.898], [9.213, 6.205, 23.859], [7.86, 2.602, 20.098], [1.2, 7.95, 22.099], [3.102, 7.333, 16.52], [5.333, 9.706, 22.382], [6.233, 6.074, 17.686], [2.229, 7.506, 18.922], [6.449, 7.957, 22.089], [8.052, 6.095, 13.114], [0.144, 7.013, 14.399], [6.002, 4.264, 13.848], [4.211, 3.937, 16.551], [8.557, 3.442, 15.729], [3.037, 7.59, 14.548], [6.981, 9.684, 16.926], [6.552, 5.948, 14.268], [4.413, 5.73, 16.196], [10.252, 4.335, 18.073], [6.909, 10.244, 11.965], [10.237, 3.358, 11.729], [3.787, 0.783, 15.573], [10.183, 8.04, 18.177]]}, "structure_after_r2SCAN": {"cell_angstrom": [10.5, 10.5, 29.0], "elements": "O O O O O Si Si O O O O O O O Si O O Si O O O Si Si Si Si O O Si O O O Si O Si O O O O O O O Si O O O Si O Si O O Si Si O O Si O Si O O Si Si O O O Si O Si O O Si O Si O O O O Hf Hf O Hf Hf O O O O O O O O Hf O O Hf Hf O Hf O Hf Hf O O O Hf O Hf Hf O Hf O Hf O O O O Hf O Hf Hf O Hf O Hf O Hf O O O O O O O O O O O O O O O Hf Hf Hf O O O Rb O Ga Rb O Rb Ga O O Rb Rb Rb O", "tags": "00010000110000011110000101110100111110010010011010111110110100111001111021121221221111122221212221111121122211212212122211121112221211222121211211111111111111", "positions_angstrom": [[8.595, 2.858, 5.082], [7.49, 2.323, 7.392], [4.572, 2.184, 7.676], [3.785, 6.096, 12.258], [8.938, 7.068, 8.333], [7.246, 3.088, 5.983], [4.482, 1.883, 6.087], [7.182, 4.684, 6.266], [7.409, 3.373, 11.72], [5.114, -0.044, 9.14], [0.291, 10.341, 7.746], [3.583, 8.041, 5.63], [9.866, 8.601, 6.04], [5.073, 6.066, 6.194], [10.054, 2.414, 5.684], [1.19, 5.371, 12.107], [0.503, 7.61, 10.113], [4.889, 1.592, 9.146], [3.685, 1.894, 10.183], [5.875, 2.416, 5.403], [7.478, 7.368, 6.232], [3.532, 6.531, 6.234], [8.811, 2.454, 8.314], [4.016, 7.205, 13.429], [6.568, 6.095, 6.769], [8.368, 3.687, 9.316], [2.999, 9.464, 10.378], [3.72, 2.069, 11.807], [2.935, 6.519, 7.755], [3.027, 5.032, 10.06], [10.207, 0.818, 5.346], [3.209, 9.513, 6.218], [2.998, 3.458, 12.171], [-0.012, 8.65, 11.215], [1.147, 9.243, 12.176], [2.894, 0.74, 12.373], [9.014, 1.17, 9.208], [2.65, 5.409, 5.42], [6.499, 6.269, 8.39], [6.162, 2.391, 9.694], [4.184, 0.282, 5.842], [2.167, 3.931, 5.961], [0.68, 5.514, 8.861], [8.343, 9.506, 7.859], [10.048, 2.59, 7.294], [5.992, 6.61, 9.862], [5.21, 1.969, 12.406], [9.527, 10.202, 8.756], [5.983, 5.02, 10.34], [0.786, 3.398, 5.258], [2.66, 5.03, 11.713], [2.717, 9.67, 11.949], [9.811, 9.755, 10.268], [4.841, 7.787, 9.58], [10.051, 6.471, 9.436], [2.064, 4.099, 7.596], [4.056, 9.19, 9.193], [3.727, 8.753, 12.816], [1.741, 9.798, 5.622], [6.963, 3.694, 10.226], [8.673, 8.107, 7.064], [3.147, 9.31, 7.82], [9.114, 5.883, 10.641], [5.565, 7.19, 13.87], [8.302, 6.738, 11.775], [3.262, 2.797, 5.557], [2.335, 5.307, 8.666], [6.989, 7.327, 10.945], [7.552, 1.645, 13.614], [6.583, 2.735, 13.03], [9.274, 8.048, 12.118], [0.245, 10.005, 6.156], [3.83, 1.877, 23.901], [5.06, 0.208, 18.219], [5.615, 2.169, 16.424], [1.388, 1.876, 23.962], [8.961, 0.218, 19.602], [2.537, 3.626, 23.536], [9.038, 7.125, 21.947], [1.02, 8.73, 18.485], [-0.051, 5.375, 22.437], [9.078, 8.88, 23.898], [2.45, 2.299, 16.866], [2.629, 1.592, 19.652], [1.315, 5.489, 16.58], [1.927, 3.992, 19.181], [2.018, 8.416, 16.802], [9.078, 1.88, 23.9], [6.636, 1.878, 23.954], [2.536, 0.125, 23.535], [6.317, 0.128, 22.136], [4.633, 5.378, 20.281], [7.783, 3.627, 23.529], [3.689, 3.475, 19.928], [1.388, 8.874, 23.96], [-0.049, 1.877, 22.431], [9.04, 0.134, 21.944], [1.157, 2.083, 18.414], [4.007, 0.056, 19.842], [5.048, 8.818, 20.355], [7.367, 3.748, 18.409], [2.669, 9.074, 19.544], [2.537, 7.124, 23.537], [0.295, 0.162, 18.256], [0.612, 5.368, 18.424], [5.199, 5.378, 22.427], [6.313, 3.628, 22.138], [7.784, 7.126, 23.529], [7.254, 6.397, 18.974], [6.329, 1.802, 18.363], [3.79, 0.128, 21.95], [7.022, 5.742, 16.084], [6.637, 5.378, 23.953], [3.83, 8.88, 23.907], [8.756, 7.343, 19.831], [3.788, 7.132, 21.95], [3.9, 7.254, 19.787], [7.786, 0.128, 23.527], [1.065, 0.126, 22.146], [-0.048, 8.875, 22.431], [9.877, 5.339, 20.189], [8.853, 3.443, 19.793], [5.07, 1.892, 20.298], [5.199, 1.877, 22.428], [4.824, 3.618, 18.34], [7.978, 0.763, 17.863], [10.296, 1.962, 20.205], [1.063, 3.628, 22.15], [1.39, 5.375, 23.968], [3.833, 5.378, 23.904], [7.867, 9.074, 19.594], [6.638, 8.878, 23.955], [4.65, 6.962, 17.917], [10.328, 8.87, 20.287], [9.034, 3.633, 21.945], [3.786, 3.631, 21.947], [9.078, 5.377, 23.909], [7.724, 1.796, 20.11], [1.065, 7.122, 22.148], [2.967, 6.567, 16.624], [5.199, 8.878, 22.432], [6.098, 5.307, 17.774], [2.134, 6.677, 18.878], [6.315, 7.128, 22.138], [8.027, 6.014, 13.151], [0.172, 6.748, 14.43], [6.075, 3.986, 13.895], [4.08, 3.166, 16.608], [8.451, 2.842, 15.862], [3.017, 7.046, 14.656], [6.805, 8.788, 17.095], [6.557, 5.678, 14.324], [4.248, 4.965, 16.268], [10.128, 3.52, 18.114], [6.696, 9.853, 12.451], [10.163, 3.106, 11.931], [3.626, -0.032, 15.721], [10.056, 7.224, 18.226]]}, "run_times": ["melt and quench of 2 cells with the learned potential PET-MAD, 64 runs (158 atoms): 2,617 to 5,335 s each on 4 vCPUs (AMD EPYC, Intel Xeon).", "r²SCAN relaxation, 125 runs (158 atoms): 124 to 1,173 s each on 16 vCPUs (AMD EPYC, Intel Xeon).", "HSE06 single point, 4 runs (158 atoms): 615 to 832 s each on 16 vCPUs (Intel Xeon)."]}